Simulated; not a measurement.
{"formula": "PdSO4", "space_group": "Cc", "property": "Bader charges", "method": {"name": "r²SCAN+rVV10, with Bader's analysis of the density", "program": "our DFT code", "known_error": "In our tests on over 100 crystals, our DFT code's and VASP's mean charges of an element differed by 0.01 e in the median, and by about 0.3 e at most, in perchlorates, where our DFT code's match a calculation with all the electrons."}, "notes": ["A Bader charge is not an oxidation state: in a salt it's usually smaller, and in an alloy it also counts how the atoms share the space.", "Our own script averages the atoms' charges, and gives any maximum of the density on a bond between two like atoms of a non-metal or metalloid to those atoms.", "The remaining notes are on the crystal's structure and ground state.", "In our tests on compounds of Rh, Ir, Pd, Pt or Au with oxygen or a halogen, the gap in r²SCAN+rVV10 was typically 30 to 50% narrower than HSE06's, which may itself be too wide."], "caution": "The crystal's structure or ground state is in some doubt; see the notes after the results.", "values": {"mean_charges_e": {"Pd": 1.09, "S": 4.05, "O": -1.29}, "mean_basin_volumes_Å3": {"Pd": 18.8, "S": 3.6, "O": 14.4}}, "structure": {"cell": {"a": 8.608, "b": 8.609, "c": 9.159, "beta": 107.17}, "sites": [["Pd", "4a", 0, 0.0778, 0], ["Pd", "4a", 0.0538, 0.4217, 0.6745], ["S", "4a", 0.2762, 0.1713, 0.5873], ["S", "4a", 0.277, 0.3281, 0.0873], ["O", "4a", 0.1161, 0.2776, 0.9865], ["O", "4a", 0.1781, 0.2212, 0.6876], ["O", "4a", 0.1936, 0.0444, 0.483], ["O", "4a", 0.2581, 0.4569, 0.1886], ["O", "4a", 0.2967, 0.3004, 0.4874], ["O", "4a", 0.3596, 0.2003, 0.1893], ["O", "4a", 0.3721, 0.3789, 0.9847], ["O", "4a", 0.4352, 0.1195, 0.6912]], "relaxed_in": "r²SCAN+rVV10", "starting_structure": "a calculated one from the Open Quantum Materials Database"}, "ground_state": {"method": "r²SCAN+rVV10", "program": "our DFT code", "energy_above_hull_meV_per_atom": 29, "magnetic_order": "none"}, "notes_on_the_results": {"notes": ["The remaining notes are on the crystal's structure and ground state.", "The crystal's relaxation moved far from the starting structure.", "The crystal lies 29 meV per atom above another structure of this formula, one from OQMD in space group P4_2/m.", "Another structure of this formula, one from the Materials Project in space group C2/c, lies 18 meV per atom below the crystal."]}, "run_times": {"this_property": ["Our DFT code, r²SCAN+rVV10 single point with Bader charges (24 atoms, 147 k-points): 31 s on 16 vCPUs (AMD EPYC)."]}}